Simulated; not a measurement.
{"formula": "BaMnRuO6", "space_group": "P312", "property": "lattice thermal conductivity", "of": {"temperature_K": 300}, "method": {"name": "harmonic phonons by finite displacements in r²SCAN+U", "program": "Our DFT code for the forces and phonopy 4.13 for the interpolation, with our own scripts for the force constants and sums", "known_error": "In our tests of r²SCAN, 11 of 136 crystals with a measured structure had an imaginary mode, and in 7 crystals whose lowest mode was at 20i to 73i cm⁻¹, VASP's lay within 9 cm⁻¹ of it."}, "notes": ["Its magnetic state has less symmetry than its space group, as has any distortion that comes with it, which can split modes, and where it makes two kinds of one named point, the softer is listed.", "The remaining notes are on the crystal's structure and ground state.", "r²SCAN+U can choose the wrong magnetic order, or give one to a crystal that really has none."], "caution": "Some of these results are doubtful; see the notes after them.", "values": {"conductivity_W_per_m_K": null}, "structure": {"cell": {"a": 5.099, "c": 5.702}, "sites": [["Ba", "1a", 0, 0, 0], ["Mn", "1d", "1/3", "2/3", 0.5], ["Ru", "1f", "2/3", "1/3", 0.5], ["O", "6l", 0.0029, 0.3945, 0.6874]], "relaxed_in": "r²SCAN+U (U = 1.7 eV on Mn)", "starting_structure": "a calculated one from the Alexandria database"}, "ground_state": {"method": "r²SCAN+U", "program": "our DFT code", "energy_above_hull_meV_per_atom": 14, "magnetic_order": "ferrimagnetic", "kind_of_order_is_decided_in_this_method": false}, "notes_on_the_results": {"notes": ["No conductivity was calculated, since the Boltzmann equation needs every phonon to be real.", "With so small a gap the electrons are smeared by 0.15 eV, as a metal's are, which can put some of them across it.", "There are imaginary modes at 2 of the 6 wavevectors that were calculated. The lowest calculated mode is 43i cm⁻¹ at M. It has 40% of its kinetic energy on Ru, 31% on Mn and 28% on O. Mn moves furthest. So the crystal would distort at 0 K, unless zero-point motion prevents it. Heat can make such a structure stable, which harmonic phonons can't show.", "The remaining notes are on the crystal's structure and ground state.", "The magnetic order is undecided, since the lowest states are too close to rank with confidence.", "A distortion to a lower symmetry strains the crystal by up to 1.8% and shifts atoms by up to 0.05 Å, which is averaged out in the structure that is given.", "The crystal has moments on Ru, which has no U, and in our tests on such compounds so narrow a gap in r²SCAN+U was typically a seventh of HSE06's.", "The ground state leaves out spin–orbit coupling, which is strong on Ru, and can change or remove the moments, and with them the order and any gap."]}, "run_times": {"this_property": ["Our DFT code, r²SCAN+U single point, 185 runs (spin-polarised): from 16 s (9 atoms, 480 k-points) to 5.8 min (18 atoms, 576 k-points) on 16 vCPUs, summing to 4.2 h.", "phonopy, phonon spectrum and thermal properties from given force constants (9 atoms): 2 s on 4 vCPUs (AMD EPYC).", "phonopy, phonon density of states from given force constants (9 atoms): 1 s on 4 vCPUs (AMD EPYC).", "Together these used 67 vCPU-hours."]}}